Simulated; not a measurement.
{"material": "W(110) on LiTaO₃(10−10) (lithium niobate structure)", "family": "metal films on oxides and halides", "design": {"metal": "W(110)", "substrate": "LiTaO3(10-10)"}, "interface": "W(110) on LiTaO₃(10−10) (lithium niobate structure)", "metal_structure": "bcc", "model": "A clean film on a clean face, at 0 K. It is strained to a common cell with at least six of its atoms to a layer, and never to a smaller one or a multiple of that, even where the two lattices match, so it usually meets the face at many different sites. The work of adhesion is the work to part them, or twice the metal's surface energy if that is less. The contact angle follows from it by the Young–Dupré equation.", "method": "r²SCAN+rVV10 with PAW at 450 eV, in the DFT code. The learned potential PET-MAD searched for the face's reconstruction and the film's placing, and DFT relaxed the lowest that it found, with the ceramic's lower half held and the film's outer layers rigid. There is no dipole correction. Each material's crystal and surface energy, and an insulator's band edges, were calculated once beforehand, and aren't among this design's timed runs.", "check_against_measurements": {"summary": "The work of adhesion was compared with published wetting, mostly read at second hand (Harding 1970, Ogino 1973, Li 1992, Gladkikh 2015, and others). Nearly all is of liquid drops, whose works were divided by 0.78, the median ratio of the liquids' measured tensions to the calculated surface energies. On 46 pairs, changes were 0.73 J/m² off, against 0.84 for predicting none, but changes of substrate alone were no better than predicting none, and Fe, Co and Ni on silica came out about 1 J/m² too low. So the least change is supported only for a change of metal. A single contact angle, fitted to all pairs, does better, at 0.60. Pairs that reacted in the laboratory were left out, though some are allowed here, such as Ti on MgO. The angle was not scored, and the height and the barrier are unchecked. Three pairs that were found later, on Y₂O₃ and BaTiO₃, were missed by 0.4 to 0.6 J/m², and leave those figures nearly as they are. Only 16 of the listed crystals were compared, so the rest are unchecked, as are films of Sb, Bi and compounds.", "properties": {"work of adhesion": {"bar": "missed, with an error in a change of 0.73 J/m² where at most 0.45 was allowed, and 73% of signs right where 80% were needed", "least_change_taken_as_resolved": "0.8 J/m²"}}, "failed": {"a work of adhesion's change between two substrates": "an error in a change of 0.68 J/m², against a bar of 0.45 and 0.60 for predicting no change"}}, "warnings": ["There is no Hubbard U, and no spin unless the metal is a magnet, so electrons that pass to the oxide's cations are poorly described."], "work_of_adhesion_J_per_m2": 1.81, "work_to_part_J_per_m2": 1.81, "work_to_part_before_sides_relax_J_per_m2": 4.1, "work_to_part_by_PET_MAD_J_per_m2": 1.16, "contact_angle_degrees": 122, "metal_surface_energy_J_per_m2": 3.91, "ceramic_surface_energy_mean_of_both_faces_J_per_m2": 1.66, "first_layer_above_highest_ceramic_atom_angstrom": 1.27, "first_layer_to_nearest_ceramic_atom": {"W–O": {"least_angstrom": 2.01, "mean_angstrom": 2.3}, "W–Li": {"least_angstrom": 2.74, "mean_angstrom": 3.33}, "W–Ta": {"least_angstrom": 2.56, "mean_angstrom": 3.3}}, "in_the_top_angstrom_of_a_cell_of_the_bare_face": "4 O and 2 Li", "area_angstrom2": 140.8, "film_principal_strains": [0.0227, -0.0257], "angle_as_laid_between_film_shortest_in_plane_bond_and_face_shortest_repeat_degrees": 30.9, "k_mesh": [5, 1, 1], "electron_barrier_with_HSE06_edges_eV": 1.02, "ceramic_HSE06_gap_on_its_mesh_eV": 5.48, "barrier_range_over_the_middle_atoms_eV": 1.21, "barrier_definition": "The bulk's HSE06 conduction edge, lined up on the electrostatic potential at the slab's middle atoms, less the slab's r²SCAN+rVV10 Fermi level. The range is the span of those atoms' line-ups. That span is between single sites of a thin, relaxed slab, and isn't the mean's error. In 173 test designs the innermost atoms alone moved the mean by at most about 0.25 eV.", "bulk_HSE06_and_r2SCAN_edges_seconds_on_16_CPUs": 25, "crystals": ["LiTaO₃ is indexed in R3c, with a = 5.116 Å, c = 13.763 Å, as DFT relaxed it. It started from the Crystallography Open Database's entry 2101846, which PET-MAD relaxed first."], "structure_relaxed_by_PET_MAD": {"cell_angstrom": [[-1.782, 4.795, 0.0], [-25.801, -9.59, 0.0], [0.0, 0.0, 28.368]], "elements": ["O", "O", "O", "O", "O", "O", "O", "O", "Li", "Li", "Li", "Li", "Ta", "Ta", "Ta", "Ta", "O", "O", "O", "O", "O", "O", "O", "O", "O", "O", "O", "O", "Li", "Li", "Li", "Li", "Ta", "Ta", "Ta", "Ta", "O", "O", "O", "O", "O", "O", "O", "O", "O", "O", "O", "O", "Li", "Li", "Li", "Li", "Ta", "Ta", "Ta", "Ta", "O", "O", "O", "O", "O", "O", "O", "O", "O", "O", "O", "O", "Li", "Li", "Li", "Li", "Ta", "Ta", "Ta", "Ta", "O", "O", "O", "O", "O", "O", "O", "O", "O", "O", "O", "O", "Li", "Li", "Li", "Li", "Ta", "Ta", "Ta", "Ta", "O", "O", "O", "O", "O", "O", "O", "O", "O", "O", "O", "O", "Li", "Li", "Li", "Li", "Ta", "Ta", "Ta", "Ta", "O", "O", "O", "O", "W", "W", "W", "W", "W", "W", "W", "W", "W", "W", "W", "W", "W", "W", "W", "W", "W", "W", "W", "W", "W", "W", "W", "W", "W", "W", "W", "W", "W", "W", "W", "W", "W", "W", "W", "W", "W", "W", "W", "W", "W", "W", "W", "W", "W", "W", "W", "W", "W", "W", "W", "W", "W", "W", "W", "W", "W", "W", "W", "W", "W", "W", "W", "W", "W", "W", "W", "W", "W", "W", "W", "W", "W", "W", "W", "W", "W", "W", "W", "W"], "positions_angstrom": [[-14.288, -0.324, 5.5], [-27.188, -5.12, 5.5], [-6.363, -1.895, 5.5], [-19.264, -6.69, 5.5], [-5.072, 1.772, 6.428], [-17.973, -3.023, 6.428], [-10.917, -2.257, 6.429], [-23.818, -7.052, 6.429], [-4.537, -1.643, 6.149], [-17.438, -6.438, 6.149], [-12.741, 0.679, 6.149], [-25.642, -4.116, 6.149], [-8.908, 1.935, 6.781], [-21.809, -2.86, 6.781], [-0.813, -0.092, 6.781], [-13.714, -4.887, 6.781], [-9.426, 0.166, 6.499], [-22.327, -4.629, 6.499], [-2.361, 0.91, 6.499], [-15.262, -3.885, 6.499], [-8.408, -1.944, 7.792], [-21.309, -6.739, 7.792], [-2.968, 3.173, 7.793], [-15.869, -1.622, 7.793], [-12.737, -3.861, 8.012], [-25.638, -8.656, 8.012], [-7.499, 1.798, 8.012], [-20.4, -2.998, 8.012], [-1.18, 2.362, 8.211], [-14.081, -2.434, 8.211], [-7.583, -0.162, 8.21], [-20.484, -4.957, 8.21], [-3.961, 1.321, 7.727], [-16.862, -3.474, 7.727], [-10.369, -1.19, 7.727], [-23.27, -5.986, 7.727], [-4.291, -0.567, 7.999], [-17.191, -5.362, 7.999], [-11.852, 0.025, 8.0], [-24.752, -4.77, 8.0], [-5.011, 1.967, 9.244], [-17.911, -2.828, 9.244], [-10.742, -2.364, 9.244], [-23.642, -7.16, 9.244], [-9.138, 0.026, 9.415], [-22.039, -4.769, 9.415], [-2.234, 1.204, 9.415], [-15.135, -3.591, 9.415], [-8.635, -3.21, 9.463], [-21.536, -8.005, 9.463], [-2.185, -0.812, 9.463], [-15.085, -5.607, 9.463], [-13.212, 0.546, 9.463], [-26.113, -4.249, 9.463], [-4.98, -1.851, 9.463], [-17.88, -6.646, 9.463], [-13.529, -1.327, 9.662], [-26.43, -6.122, 9.662], [-6.443, -0.639, 9.662], [-19.344, -5.434, 9.662], [-12.683, -3.626, 10.794], [-25.589, -8.444, 10.777], [-7.309, 1.664, 10.787], [-20.209, -3.162, 10.716], [-4.024, -0.789, 10.885], [-16.908, -5.596, 10.901], [-11.762, 0.36, 10.868], [-24.588, -4.415, 10.694], [-5.038, 0.914, 10.863], [-18.15, -3.986, 10.784], [-11.774, -1.581, 10.614], [-24.344, -6.344, 10.847], [-8.002, -0.217, 10.868], [-20.974, -5.075, 10.903], [-1.552, 2.111, 10.882], [-14.511, -2.73, 10.93], [-8.654, -2.058, 11.254], [-21.624, -6.864, 11.326], [-3.13, 3.252, 11.169], [-16.043, -1.595, 11.296], [-9.122, 0.558, 12.246], [-21.973, -4.176, 12.28], [-2.049, 0.816, 12.194], [-15.001, -4.006, 12.282], [-13.566, -1.648, 12.588], [-26.566, -6.408, 12.592], [-6.699, -0.557, 12.569], [-19.589, -5.472, 12.398], [-1.646, 4.892, 12.618], [-14.278, 0.169, 12.489], [-6.219, -2.462, 12.684], [-19.248, -7.293, 12.317], [-4.537, 3.746, 12.436], [-17.54, -1.062, 12.513], [-9.137, -3.495, 12.466], [-22.177, -8.489, 12.438], [-5.202, 1.934, 12.612], [-18.367, -2.897, 12.617], [-11.063, -3.29, 13.083], [-24.024, -8.092, 12.835], [-3.868, -0.027, 13.86], [-17.073, -5.089, 13.85], [-10.867, -0.376, 13.774], [-23.969, -5.526, 13.027], [-8.573, -2.504, 13.978], [-21.799, -7.624, 14.142], [-3.387, 3.447, 13.973], [-16.601, -1.601, 14.12], [-8.756, -0.641, 13.729], [-22.088, -5.709, 13.636], [-2.707, 1.664, 13.735], [-15.003, -2.64, 13.772], [-12.055, -1.821, 13.792], [-25.206, -6.881, 13.802], [-5.785, 0.493, 13.89], [-18.834, -4.351, 13.755], [-13.788, -3.729, 14.892], [-25.977, -8.602, 14.455], [-7.038, 1.923, 14.557], [-20.639, -4.79, 14.797], [-24.204, -3.045, 16.034], [-22.124, -4.707, 16.302], [-21.682, -1.549, 16.165], [-26.552, -4.497, 16.113], [-24.485, -6.109, 16.301], [-29.059, -6.143, 15.933], [-28.727, -2.942, 16.167], [-31.408, -7.485, 16.252], [-31.192, -4.439, 16.072], [-35.983, -7.199, 15.997], [-33.807, -8.864, 16.136], [-33.614, -5.843, 16.223], [-38.307, -8.635, 16.254], [-36.242, -10.248, 16.149], [-40.631, -10.018, 16.184], [-38.645, -11.784, 16.188], [-43.038, -11.568, 16.04], [-42.828, -8.435, 16.346], [-45.467, -12.887, 16.142], [-45.096, -9.889, 16.136], [-24.045, -1.538, 18.383], [-21.967, -3.214, 18.389], [-19.833, -4.926, 18.381], [-26.466, -3.006, 18.382], [-24.379, -4.636, 18.447], [-28.874, -4.464, 18.328], [-26.797, -6.118, 18.348], [-31.242, -5.894, 18.367], [-29.162, -7.581, 18.371], [-35.777, -5.666, 18.389], [-33.692, -7.352, 18.406], [-31.573, -9.024, 18.389], [-38.153, -7.076, 18.367], [-36.054, -8.77, 18.372], [-40.557, -8.56, 18.437], [-38.456, -10.19, 18.421], [-42.961, -9.994, 18.398], [-40.873, -11.656, 18.41], [-45.333, -11.396, 18.415], [-43.286, -13.091, 18.395], [-24.21, -3.13, 20.632], [-22.118, -4.808, 20.632], [-21.808, -1.691, 20.632], [-26.612, -4.568, 20.632], [-24.52, -6.246, 20.632], [-29.014, -6.007, 20.632], [-28.704, -2.89, 20.632], [-31.416, -7.445, 20.632], [-31.106, -4.328, 20.632], [-35.91, -7.205, 20.632], [-33.818, -8.884, 20.632], [-33.508, -5.767, 20.632], [-38.312, -8.644, 20.632], [-36.22, -10.322, 20.632], [-40.714, -10.082, 20.632], [-38.622, -11.761, 20.632], [-43.116, -11.521, 20.632], [-42.806, -8.404, 20.632], [-45.518, -12.96, 20.632], [-45.208, -9.843, 20.632], [-24.055, -1.571, 22.868], [-21.963, -3.249, 22.868], [-19.871, -4.928, 22.868], [-26.457, -3.01, 22.868], [-24.365, -4.688, 22.868], [-28.859, -4.448, 22.868], [-26.767, -6.126, 22.868], [-31.261, -5.887, 22.868], [-29.169, -7.565, 22.868], [-35.755, -5.647, 22.868], [-33.663, -7.325, 22.868], [-31.571, -9.004, 22.868], [-38.157, -7.085, 22.868], [-36.065, -8.764, 22.868], [-40.559, -8.524, 22.868], [-38.467, -10.202, 22.868], [-42.961, -9.962, 22.868], [-40.869, -11.641, 22.868], [-45.363, -11.401, 22.868], [-43.271, -13.079, 22.868]]}, "structure_relaxed_by_DFT": {"cell_angstrom": [[-1.782, 4.795, 0.0], [-25.801, -9.59, 0.0], [0.0, 0.0, 28.368]], "elements": ["O", "O", "O", "O", "O", "O", "O", "O", "Li", "Li", "Li", "Li", "Ta", "Ta", "Ta", "Ta", "O", "O", "O", "O", "O", "O", "O", "O", "O", "O", "O", "O", "Li", "Li", "Li", "Li", "Ta", "Ta", "Ta", "Ta", "O", "O", "O", "O", "O", "O", "O", "O", "O", "O", "O", "O", "Li", "Li", "Li", "Li", "Ta", "Ta", "Ta", "Ta", "O", "O", "O", "O", "O", "O", "O", "O", "O", "O", "O", "O", "Li", "Li", "Li", "Li", "Ta", "Ta", "Ta", "Ta", "O", "O", "O", "O", "O", "O", "O", "O", "O", "O", "O", "O", "Li", "Li", "Li", "Li", "Ta", "Ta", "Ta", "Ta", "O", "O", "O", "O", "O", "O", "O", "O", "O", "O", "O", "O", "Li", "Li", "Li", "Li", "Ta", "Ta", "Ta", "Ta", "O", "O", "O", "O", "W", "W", "W", "W", "W", "W", "W", "W", "W", "W", "W", "W", "W", "W", "W", "W", "W", "W", "W", "W", "W", "W", "W", "W", "W", "W", "W", "W", "W", "W", "W", "W", "W", "W", "W", "W", "W", "W", "W", "W", "W", "W", "W", "W", "W", "W", "W", "W", "W", "W", "W", "W", "W", "W", "W", "W", "W", "W", "W", "W", "W", "W", "W", "W", "W", "W", "W", "W", "W", "W", "W", "W", "W", "W", "W", "W", "W", "W", "W", "W"], "positions_angstrom": [[-14.288, -0.324, 5.5], [-27.188, -5.12, 5.5], [-6.363, -1.895, 5.5], [-19.264, -6.69, 5.5], [-5.072, 1.772, 6.428], [-17.973, -3.023, 6.428], [-10.917, -2.257, 6.429], [-23.818, -7.052, 6.429], [-4.537, -1.643, 6.149], [-17.438, -6.438, 6.149], [-12.741, 0.679, 6.149], [-25.642, -4.116, 6.149], [-8.908, 1.935, 6.781], [-21.809, -2.86, 6.781], [-0.813, -0.092, 6.781], [-13.714, -4.887, 6.781], [-9.426, 0.166, 6.499], [-22.327, -4.629, 6.499], [-2.361, 0.91, 6.499], [-15.262, -3.885, 6.499], [-8.408, -1.944, 7.792], [-21.309, -6.739, 7.792], [-2.968, 3.173, 7.793], [-15.869, -1.622, 7.793], [-12.737, -3.861, 8.012], [-25.638, -8.656, 8.012], [-7.499, 1.798, 8.012], [-20.4, -2.998, 8.012], [-1.18, 2.362, 8.211], [-14.081, -2.434, 8.211], [-7.583, -0.162, 8.21], [-20.484, -4.957, 8.21], [-3.961, 1.321, 7.727], [-16.862, -3.474, 7.727], [-10.369, -1.19, 7.727], [-23.27, -5.986, 7.727], [-4.291, -0.567, 7.999], [-17.191, -5.362, 7.999], [-11.852, 0.025, 8.0], [-24.752, -4.77, 8.0], [-5.011, 1.967, 9.244], [-17.911, -2.828, 9.244], [-10.742, -2.364, 9.244], [-23.642, -7.16, 9.244], [-9.138, 0.026, 9.415], [-22.039, -4.769, 9.415], [-2.234, 1.204, 9.415], [-15.135, -3.591, 9.415], [-8.635, -3.21, 9.463], [-21.536, -8.005, 9.463], [-2.185, -0.812, 9.463], [-15.085, -5.607, 9.463], [-13.212, 0.546, 9.463], [-26.113, -4.249, 9.463], [-4.98, -1.851, 9.463], [-17.88, -6.646, 9.463], [-13.529, -1.327, 9.662], [-26.43, -6.122, 9.662], [-6.443, -0.639, 9.662], [-19.344, -5.434, 9.662], [-12.667, -3.62, 10.784], [-25.578, -8.434, 10.769], [-7.314, 1.665, 10.769], [-20.205, -3.168, 10.702], [-4.02, -0.793, 10.846], [-16.9, -5.597, 10.857], [-11.756, 0.355, 10.832], [-24.583, -4.408, 10.657], [-5.011, 0.908, 10.876], [-18.157, -4.004, 10.805], [-11.784, -1.592, 10.629], [-24.351, -6.329, 10.857], [-8.002, -0.225, 10.888], [-20.968, -5.103, 10.908], [-1.556, 2.124, 10.9], [-14.532, -2.725, 10.94], [-8.671, -2.066, 11.238], [-21.601, -6.895, 11.315], [-3.124, 3.273, 11.136], [-16.032, -1.573, 11.246], [-9.123, 0.575, 12.231], [-21.937, -4.202, 12.278], [-2.06, 0.824, 12.186], [-14.978, -4.012, 12.263], [-13.577, -1.661, 12.549], [-26.532, -6.412, 12.538], [-6.718, -0.535, 12.534], [-19.549, -5.472, 12.331], [-1.693, 4.834, 12.677], [-14.414, 0.13, 12.512], [-6.277, -2.444, 12.722], [-19.243, -7.298, 12.324], [-4.54, 3.735, 12.44], [-17.558, -1.094, 12.523], [-9.162, -3.511, 12.469], [-22.167, -8.542, 12.43], [-5.185, 1.93, 12.576], [-18.332, -2.91, 12.584], [-11.073, -3.385, 13.126], [-23.994, -8.202, 12.869], [-3.91, -0.078, 13.78], [-17.07, -5.102, 13.773], [-10.816, -0.397, 13.747], [-23.924, -5.614, 12.893], [-8.584, -2.509, 13.947], [-21.724, -7.685, 14.1], [-3.336, 3.477, 13.912], [-16.538, -1.58, 14.067], [-8.721, -0.647, 13.696], [-22.08, -5.791, 13.59], [-2.843, 1.639, 13.687], [-14.969, -2.654, 13.724], [-12.035, -1.831, 13.717], [-25.175, -6.926, 13.773], [-5.811, 0.511, 13.916], [-18.858, -4.363, 13.746], [-13.777, -3.737, 14.841], [-25.979, -8.622, 14.425], [-7.081, 1.959, 14.543], [-20.631, -4.872, 14.766], [-24.215, -3.036, 16.008], [-22.128, -4.702, 16.228], [-21.732, -1.581, 16.132], [-26.55, -4.517, 16.084], [-24.475, -6.109, 16.229], [-29.071, -6.123, 15.92], [-28.752, -2.945, 16.115], [-31.373, -7.472, 16.213], [-31.183, -4.443, 16.063], [-35.984, -7.204, 15.991], [-33.816, -8.854, 16.106], [-33.594, -5.863, 16.151], [-38.308, -8.617, 16.183], [-36.228, -10.251, 16.098], [-40.678, -10.029, 16.134], [-38.642, -11.745, 16.124], [-43.051, -11.546, 16.01], [-42.835, -8.419, 16.271], [-45.447, -12.864, 16.11], [-45.109, -9.862, 16.113], [-24.047, -1.535, 18.316], [-21.956, -3.213, 18.324], [-19.852, -4.919, 18.327], [-26.46, -3.004, 18.319], [-24.374, -4.636, 18.377], [-28.871, -4.453, 18.271], [-26.788, -6.111, 18.28], [-31.248, -5.894, 18.326], [-29.166, -7.576, 18.312], [-35.776, -5.655, 18.317], [-33.693, -7.345, 18.334], [-31.579, -9.02, 18.331], [-38.154, -7.073, 18.298], [-36.062, -8.76, 18.311], [-40.558, -8.545, 18.364], [-38.458, -10.188, 18.341], [-42.956, -9.978, 18.33], [-40.863, -11.645, 18.334], [-45.337, -11.386, 18.34], [-43.286, -13.073, 18.342], [-24.212, -3.121, 20.564], [-22.12, -4.8, 20.564], [-21.81, -1.683, 20.564], [-26.614, -4.56, 20.564], [-24.521, -6.238, 20.564], [-29.015, -5.998, 20.564], [-28.706, -2.882, 20.564], [-31.417, -7.437, 20.564], [-31.108, -4.32, 20.564], [-35.911, -7.197, 20.564], [-33.819, -8.876, 20.564], [-33.51, -5.759, 20.564], [-38.313, -8.636, 20.564], [-36.221, -10.314, 20.564], [-40.715, -10.074, 20.564], [-38.623, -11.753, 20.564], [-43.117, -11.513, 20.564], [-42.807, -8.396, 20.564], [-45.519, -12.951, 20.564], [-45.209, -9.835, 20.564], [-24.057, -1.563, 22.799], [-21.965, -3.241, 22.799], [-19.872, -4.92, 22.799], [-26.459, -3.002, 22.799], [-24.366, -4.68, 22.799], [-28.86, -4.44, 22.799], [-26.768, -6.118, 22.799], [-31.262, -5.878, 22.799], [-29.17, -7.557, 22.799], [-35.756, -5.639, 22.799], [-33.664, -7.317, 22.799], [-31.572, -8.995, 22.799], [-38.158, -7.077, 22.799], [-36.066, -8.756, 22.799], [-40.56, -8.516, 22.799], [-38.468, -10.194, 22.799], [-42.962, -9.954, 22.799], [-40.87, -11.633, 22.799], [-45.364, -11.393, 22.799], [-43.272, -13.071, 22.799]]}, "run_times": ["search of a film's placings with PET-MAD (200 atoms): 442 s on 16 vCPUs (AMD EPYC).", "r²SCAN+rVV10 relaxation of a slab, 6 runs (80 to 200 atoms): 71 to 924 s each on 16 vCPUs (AMD EPYC).", "r²SCAN+rVV10 levels of a slab (200 atoms): 119 s on 16 vCPUs (AMD EPYC)."]}